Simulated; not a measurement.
{"formula": "MnRhPdIn", "space_group": "I-4m2", "property": "magnetic ground state among collinear orders", "method": {"name": "r²SCAN", "program": "dft", "known_error": "On metals of V to Ni other than oxides and halides in our tests, it told rightly whether a magnet has a net moment or is an antiferromagnet in 82 of 96, made strong magnets' net moments 14% too large on average, and gave moments to 13 of 22 that have no magnetic order. Its competing phases and elements may have used any of our builds. Put on one zero, their energies agreed within 0.13 meV per atom in nine of ten, but about one magnetic run in fifty ended in another state."}, "notes": ["The moments are spins alone, and a site's is that within a sphere whose radius is about 0.4 of its atom's shortest bond.", "Plain r²SCAN's moments in the antiferromagnetic metals that we tested were about right where the measured ones are large, but 1 to 2 μB too high where those are about 2 μB or less. Plain r²SCAN also gives moments, small or large, to many metals that have no magnetic order."], "caution": "Some of these results are doubtful; see the notes after them.", "values": {"magnetic_order": "antiferromagnetic", "kind_of_order_is_decided_in_this_method": true, "net_moment_μB_per_formula_unit": 0.0, "site_moments_μB": {"Mn": [4.12, -4.12]}, "list_of_orders_from_another_structure_or_filling": [{"order": "parallel spins", "energy_meV_per_magnetic_atom": 0}, {"order": "the ground state's order (spins opposed in 2/3 of the Mn–Mn pairs at 4.46 Å and none at 6.31 Å)", "energy_meV_per_magnetic_atom": 11.5}, {"order": "spins opposed in half of the Mn–Mn pairs at 4.46 Å and all at 6.31 Å", "energy_meV_per_magnetic_atom": 26}, {"order": "spins opposed in 1/3 of the Mn–Mn pairs at 4.46 Å and 1/3 at 6.31 Å", "energy_meV_per_magnetic_atom": 30}]}, "structure": {"cell": {"a": 4.258, "c": 6.901}, "sites": [["Mn", "2a", 0, 0, 0], ["Rh", "2c", 0, 0.5, 0.25], ["Pd", "2d", 0, 0.5, 0.75], ["In", "2b", 0, 0, 0.5]], "relaxed_in": "r²SCAN", "starting_structure": "a calculated one from the Alexandria database"}, "ground_state": {"method": "r²SCAN", "program": "dft", "energy_above_hull_meV_per_atom": 0}, "notes_on_the_results": {"notes": ["By their coarse meshes of k-points, the list's energies can be several meV off.", "The runs in the list of orders had another structure, spin state or filling of the orbitals than the ground state, so their energies don't measure the coupling of its spins.", "The crystal's relaxation began in space group F-43m with 4 atoms in the primitive cell, and didn't keep that symmetry.", "Spins are parallel out to 4.26 Å, and opposed in all of the Mn–Mn pairs at 4.58 Å and in none at 6.02 Å. The spins form alternating (001) layers, 3.5 Å apart. In the usual cubic axes of the undistorted crystal, they are (100) layers.", "This is the lowest state found from six collinear starts. The list's distances and energies, per Mn, are from rougher runs with fewer k-points, on the structure to which parallel spins first relaxed. With the two compared states relaxed and with the full k-points, this state lies 47 meV per Mn below parallel spins. The list leaves out further states, from +31 up.", "This order ends lower than in the list, after a relaxation that strains the crystal by up to 9.0%.", "Parallel spins gain 24 meV per Mn by a distortion that changes the crystal's symmetry, to which an opposed order led, and the comparison allows for that."]}}